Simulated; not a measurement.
{"formula": "CaCoN3", "space_group": "Pmma", "property": "plasma frequency and Fermi velocity", "method": {"name": "r²SCAN", "program": "The DFT code and BoltzTraP2 26.3.1", "known_error": "In our tests on 28 metals, its plasma frequencies missed the measured ones by 13% in the median and were mostly too high, most of all in the magnets Fe and FeSn, at 1.7 and 2.6 times the measured."}, "notes": ["BoltzTraP2 interpolated the bands from 137 irreducible k-points. The sums over the Fermi surface are at 300 K, without spin–orbit coupling. The plasma frequency is Drude's, unscreened. All electrons are taken to have one mean free path λ, which isn't calculated. Correlations that make electrons heavier are left out.", "These are the figures of the magnetic order that is given, and can change much with that order.", "The remaining notes are on the crystal's structure and ground state.", "r²SCAN can give a metal moments that are too large, or that the real one lacks, and can choose the wrong order."], "caution": "The crystal's structure or ground state is in some doubt; see the notes after the results.", "structure": {"cell": {"a": 5.763, "b": 3.399, "c": 7.088}, "sites": [["Ca", "2e", 0.25, 0, 0.1723], ["Co", "2f", 0.25, 0.5, 0.8469], ["N", "2b", 0, 0.5, 0], ["N", "2f", 0.25, 0.5, 0.4386], ["N", "2f", 0.25, 0.5, 0.6015]], "relaxed_in": "r²SCAN", "starting_structure": "a calculated one from the Alexandria database"}, "values": {"plasma_frequency_eV": 2.21, "rms_fermi_velocity_1e5_m_per_s": 3.06, "resistivity_times_mean_free_path_1e-16_ohm_m2": 33.5, "lowest_plasma_frequency_eV": 2.09, "highest_plasma_frequency_eV": 2.3, "resistivity_times_mean_free_path_along_best_axis_1e-16_ohm_m2": 31.8, "resistivity_times_mean_free_path_along_worst_axis_1e-16_ohm_m2": 35.4}, "ground_state": {"method": "r²SCAN", "program": "dft", "energy_above_hull_meV_per_atom": 49, "magnetic_order": "antiferromagnetic"}, "notes_on_the_results": {"notes": ["The plasma frequency is 2.30 eV along a, 2.23 along c and 2.09 along b, with a root mean square of 2.21. On their own k-mesh, these sums have 0.28 states per eV and atom at the Fermi level.", "The resistivity times λ is 31.8 × 10⁻¹⁶ Ω m² along b, 33.5 along a and 35.4 along c, with a harmonic mean of 33.5.", "The remaining notes are on the crystal's structure and ground state.", "Another structure of this formula, one from OQMD in space group C2/m, lies 20 meV per atom below the crystal.", "Without a U, r²SCAN may turn an insulating nitride with moments into a metal: in our tests HSE06 opened a gap of over 0.3 eV in 12 of 40 such metals."]}, "run_times": {"this_property": ["r²SCAN single point with band energies, 3 runs (20 atoms, 336 k-points, spin-polarised): from 26 s (bands at 58 k-points) to 70 s (bands at 320 k-points) on 16 vCPUs (AMD EPYC), summing to 2.4 min.", "BoltzTraP2, band interpolation and Boltzmann transport, 2 runs (20 atoms, 8 bands): 3 s (58 irreducible k-points) and 3 s (137 irreducible k-points) on 4 vCPUs (AMD EPYC).", "Together these used 39 vCPU-minutes."]}}